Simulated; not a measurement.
{"formula": "MgSb3", "space_group": "Cmcm", "property": "optical response and colour of a metal", "method": {"name": "r²SCAN+rVV10", "program": "dft", "known_error": "In our tests on 21 metals, its reflectance near 633 nm missed the measured one by 4 percentage points in the median, but by 19 to 28 in copper, TiN and AuAl₂, and in an earlier test by 38 in VN."}, "notes": ["The spectrum is that of independent particles, without local fields or spin–orbit coupling. The free electrons' damping isn't calculated, but taken as 0.1 eV. The transitions between bands are smeared by 0.1 eV, and their lifetimes, which would smooth peaks and dips, are left out.", "A reflectance is a flat surface's at normal incidence, and the colour is that of its mirror reflection in daylight. They and ε are means over polarisations. The film is free-standing and has that mean ε, and the sunlight is AM1.5G. The sphere is far smaller than the wavelength, and a value for a range is a mean over photon energy.", "The lowest plasmon is taken as the first energy at which ε₁ rises through zero with an ε₂ under 2, or under 5 if that zero is sharp. The strongest peak of energy loss can lie far higher. Over 8 eV ε₁ often grazes zero, so the plasmon can be many eV wide, and another zero could have counted. Its energy hasn't been tested against measurement."], "structure": {"cell": {"a": 8.823, "b": 8.726, "c": 5.832}, "sites": [["Mg", "4c", 0, 0.2316, 0.25], ["Sb", "4c", 0, 0.7289, 0.25], ["Sb", "8g", 0.2349, 0.9538, 0.25]], "relaxed_in": "r²SCAN+rVV10", "starting_structure": "a calculated one from the Alexandria database"}, "values": {"unscreened_plasma_energy_of_free_electrons_eV": 4.34, "least_unscreened_plasma_energy_over_polarisations_eV": 2.78, "polarisation_of_plasmon_and_onset": "along c", "lowest_plasmon_eV": 14.93, "interband_onset_eV": null, "reflectance_percent": {"450 nm": 58, "550 nm": 63, "633 nm": 67, "650 nm": 68}, "permittivity_at_633_nm": {"ε1": -9.6, "ε2": 28}, "interband_ε2": {"0.5 eV": 42, "0.75 eV": 23, "1 eV": 21, "1.25 eV": 31, "1.5 eV": 40, "2 eV": 26, "3 eV": 13, "5 eV": 7.6}, "plasmonic_quality_−ε1/ε2_at_633_nm": 0.35, "colour_CIELAB": {"L*": 84, "a*": 0, "b*": 5, "C*": 5}, "sunlight_absorbed_by_an_opaque_piece_percent": 37, "daylight_through_a_10_nm_film_percent": 19, "width_of_hyperbolic_range_eV": 0.0, "absorption_of_a_small_sphere_in_water_um2_per_um3": {"400 to 700 nm": 15, "700 to 1350 nm": 3.0}, "mean_interband_ε2_from_800_to_2500_nm": 29}, "ground_state": {"method": "r²SCAN+rVV10", "program": "dft", "energy_above_hull_meV_per_atom": 125, "magnetic_order": "none"}, "notes_on_the_results": {"notes": ["The free electrons' plasma energy is 4.34 eV (3.5 along a, 2.8 along b and 6.0 along c). The plasmon is given for light polarised along c, where the crystal conducts best. With the transitions between bands, the lowest plasmon lies at 14.93 eV, where that polarisation's ε₁ rises through zero and ε₂, with the free electrons' part, is 0.24.", "Up to 8 eV, the mean ε₂ of the transitions between bands has a local peak of 40 at 1.6 eV. For light polarised along c, the ε₂ of the transitions between bands is already over 1 at 0.3 eV, the lowest energy that is looked at, so no onset is given. A clear window, in which it stays under 1 just above the plasmon, is looked for only where the plasmon lies under 5 eV.", "At 633 nm, depending on the polarisation, it reflects 71% along a, 62% along b and 68% along c, a contrast of 9 points.", "The absorption of a small sphere of it in water has no strong, clear peak between 0.5 and 5 eV, but rises to 68 μm² per μm³ by 5 eV. The sphere's plasmon needs ε₁ near −3.5 and a small ε₂.", "From 0.69 eV to 1.79 eV, ε₁ is negative for one polarisation and positive for another. But to count as hyperbolic it has to be larger in size than ε₂ in both, and no such range is 0.05 eV wide. Within that stretch it comes nearest at 0.88 eV, where ε is 14 + 19i along a, 14 + 14i along b and −34 + 36i along c."]}, "run_times": {"this_property": ["r²SCAN+rVV10 single point with independent-particle optics (8 atoms, 250 k-points, 118 bands, k·p interpolation between the k-points): 1.9 min on 4 vCPUs (Intel Xeon)."]}}